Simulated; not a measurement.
{"formula": "Ba2MgWO6", "space_group": "Fm-3m", "property": "relaxed structure and ground state", "method": {"name": "revPBE+D3", "program": "dft", "in_general": "The crystal is relaxed with density functional theory in a plane-wave PAW code, using revPBE+D3, with spin. That is revPBE, a GGA functional, with the D3(BJ) correction for dispersion forces. DFT starts from a learned potential's guess (PET-MAD or PET-OMat) where that lies near the starting structure, and from the starting structure too where the guess goes far. A few collinear magnetic orders are tried wherever a moment survives, and the relaxation keeps the starting symmetry unless such an order lowers it. All this is at 0 K, for perfectly ordered crystals, without zero-point energy, spin–orbit coupling or a Hubbard U."}, "structure": {"cell": {"a": 8.121}, "sites": [["Ba", "8c", 0.25, 0.25, 0.25], ["Mg", "4a", 0, 0, 0], ["W", "4b", 0.5, 0.5, 0.5], ["O", "24e", 0.261, 0, 0]], "relaxed_in": "revPBE+D3", "starting_structure": "a measured one from the Crystallography Open Database", "before_relaxation": {"space_group": "Fm-3m", "cell": {"a": 8.108}, "sites": [["Ba", "8c", 0.25, 0.25, 0.25], ["Mg", "4a", 0, 0, 0], ["W", "4b", 0.5, 0.5, 0.5], ["O", "24e", 0.262, 0, 0]]}}, "values": {"volume_Å3_per_atom": 13.39, "density_g_per_cm3": 7.18, "formation_energy_eV_per_atom": -2.753, "band_gap_eV": 2.95, "least_direct_gap_eV": 3.0, "magnetic_order": "none"}, "measured": ["Measured at an unlisted temperature: a = 8.108 Å (Day et al., Journal of Solid State Chemistry, 2011; COD 1563080). The relaxed volume is 0.5% larger. In the measured cell, the relaxed fractional coordinates put every atom within 0.01 Å of its measured place."], "notes_on_the_results": {"notes": ["Relaxed Ba₂MgWO₆: space group Fm-3m, 10 atoms in the primitive cell, 13.39 Å³ per atom, 7.18 g/cm³", "Neighbours: Ba has 12 O at 2.87 Å [BaO₁₂ cuboctahedron]. Mg has 6 O at 2.12 Å [MgO₆ octahedron]. W has 6 O at 1.94 Å [WO₆ octahedron]. O has 1 W at 1.94 Å, 1 Mg at 2.12 Å and 4 Ba at 2.87 Å. The shortest Ba–Mg distance is 3.52 Å and Ba–W 3.52 Å.", "Formation energy: −2.753 eV per atom, from bcc Ba (space group Im-3m), hcp Mg (space group P6_3/mmc), bcc W (space group Im-3m) and O₂ molecules.", "Magnetism: no moments survive from a start with parallel spins.", "Band gap (revPBE+D3): 2.95 eV, indirect, from Γ to X. The least direct gap is 3.00 eV, at X."]}, "run_times": {"this_calculation": ["revPBE+D3 single point, 2 runs (10 atoms): 3 s (7×7×7 k-mesh) and 5 s (4×4×4 k-mesh, spin-polarised) on 4 vCPUs (AMD EPYC).", "revPBE+D3 relaxation (10 atoms, 4×4×4 k-mesh, 4 steps): 6 s on 4 vCPUs (AMD EPYC).", "revPBE+D3 single point with band energies, 3 runs (10 atoms, 4×4×4 k-mesh): from 2 s (bands at 12 k-points) to 3 s (bands at 6 k-points) on 4 vCPUs (AMD EPYC), summing to 8 s.", "s-dftd3, D3 dispersion energies at several volumes (10 atoms): 1 s on 4 vCPUs (AMD EPYC).", "Together these used 92 vCPU-seconds."]}}